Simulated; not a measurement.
{"formula": "TaCo2", "space_group": "I4_1/amd", "property": "relaxed structure and ground state", "method": {"name": "B3LYP", "program": "dft", "in_general": "The crystal is relaxed with density functional theory in a plane-wave PAW code, using B3LYP, a hybrid functional that was fitted to molecules, with a fifth of exact exchange, with spin. DFT starts from a learned potential's guess (PET-MAD or PET-OMat) where that lies near the starting structure, and from the starting structure too where the guess goes far. A few collinear magnetic orders are tried wherever a moment survives, and the relaxation keeps the starting symmetry unless such an order lowers it. All this is at 0 K, for perfectly ordered crystals, without zero-point energy, spin–orbit coupling, a Hubbard U or long-range dispersion forces. Here r²SCAN relaxes each crystal first and searches its magnetic orders. B3LYP then relaxes it again on a coarser k-mesh, and its energy is corrected to the usual mesh by the change that r²SCAN shows between the two. In HSE06, where we tested it, that leaves an error of about 2 meV per atom in an insulator, and up to 20 in a metal. Where both functionals give a crystal no moments and a gap of over 0.15 eV, and r²SCAN shows that the coarser mesh displaces its structure, that is corrected in the same way.", "caveats": ["In a magnetic alloy or element, B3LYP has several states of the d orbitals, and one of lower symmetry may lie below this one. In our tests in HSE06 one did in four of eight such metals, by 0.04 to 0.21 eV per atom. Opposed spins can themselves lower the symmetry and reach such a state, so the difference between the two orders may be off by as much.", "The hcp Co that was compared keeps the crystal's symmetry. In our tests in HSE06, a state of its d orbitals with lower symmetry lay up to 0.11 eV per atom below that, though still above fcc Co."]}, "notes": ["In a magnetic alloy or element, B3LYP has several states of the d orbitals, and one of lower symmetry may lie below this one. In our tests in HSE06 one did in four of eight such metals, by 0.04 to 0.21 eV per atom. Opposed spins can themselves lower the symmetry and reach such a state, so the difference between the two orders may be off by as much.", "B3LYP began from r²SCAN's result, and ran on a coarser k-mesh. Its energy is corrected to the usual mesh by the change that r²SCAN shows between the two, which in a metal leaves it uncertain by 5 to 20 meV per atom.", "The hcp Co that was compared keeps the crystal's symmetry. In our tests in HSE06, a state of its d orbitals with lower symmetry lay up to 0.11 eV per atom below that, though still above fcc Co."], "structure": {"origin_choice": 2, "cell": {"a": 4.686, "c": 7.584}, "sites": [["Ta", "4a", 0, 0.75, 0.125], ["Co", "8d", 0, 0, 0.5]], "relaxed_in": "B3LYP", "starting_structure": "a measured one from the Crystallography Open Database", "before_relaxation": {"space_group": "Fd-3m", "origin_choice": 2, "cell": {"a": 6.71}, "sites": [["Ta", "8a", 0.125, 0.125, 0.125], ["Co", "16d", 0.5, 0.5, 0.5]]}}, "values": {"volume_Å3_per_atom": 13.88, "density_g_per_cm3": 11.92, "formation_energy_eV_per_atom": -0.004, "band_gap_eV": 0.0, "magnetic_order": "antiferromagnetic", "net_spin_moment_μB_per_formula_unit": 0.0, "largest_atomic_spin_moment_μB": 1.81}, "measured": ["Measured at an unlisted temperature, in space group Fd-3m: a = 6.710 Å (Dopovidi Akademii Nauk Ukrains'koi RSR, Seriya A: Fiziko-Tekhnichni ta Matematichni Nauki, page 852, 1971; COD 1525074). The relaxed volume is 10.2% larger. The relaxed crystal is less symmetric than the measured one: its cell's shape differs by strains of up to 9.0%."], "notes_on_the_results": {"notes": ["Relaxed TaCo₂: space group I4_1/amd, 6 atoms in the primitive cell, 13.88 Å³ per atom, 11.92 g/cm³", "The crystal began in space group Fd-3m with 6 atoms in the primitive cell, and lost some of that symmetry.", "Neighbours: Ta has 12 Co (8 at 2.79 and 4 at 3.08 Å) and 4 Ta at 3.01 Å. Co has 6 Co (2 at 2.34 and 4 at 2.52 Å) and 6 Ta (4 at 2.79 and 2 at 3.08 Å) [icosahedron].", "Formation energy: −0.004 eV per atom, from bcc Ta (space group Im-3m) and ferromagnetic fcc Co (space group Fm-3m; B3LYP puts this form 191 meV per atom lower than hcp Co).", "Magnetism: antiferromagnetic, with no net moment. Spins are parallel out to 2.34 Å, and opposed in all of the Co–Co pairs at 2.52 Å. The spins form alternating (001) layers, 1.9 Å apart. The moments within atomic spheres, whose radii are about 0.4 of each atom's shortest bond and so grow with it, are Co ±1.81 μB. r²SCAN searched the magnetic orders from six collinear starts, and its best with opposed spins was then relaxed in B3LYP, as were parallel spins. In B3LYP it lies 43 meV per Co below them, give or take 30 on these k-meshes. In r²SCAN itself, the best order with opposed spins lies 35 meV per Co above parallel spins.", "r²SCAN had relaxed the crystal to 12.84 Å³ per atom.", "Band gap (B3LYP): none, so it is a metal."]}, "run_times": {"this_calculation": ["r²SCAN single point, 14 runs: from 7 s (6 atoms, 432 k-points, light settings) to 59 s (12 atoms, 216 k-points, spin-polarised, light settings) on 4 vCPUs, summing to 6.5 min.", "r²SCAN single point (12 atoms, 784 k-points, spin-polarised): 15 s on 16 vCPUs (AMD EPYC).", "r²SCAN relaxation (6 atoms, 8×8×8 k-mesh, spin-polarised, 6 steps): 23 s on 4 vCPUs (Intel Xeon).", "r²SCAN relaxation, 2 runs (spin-polarised, 7 steps): 13 s (6 atoms, 8×8×8 k-mesh) and 13 s (12 atoms, 256 k-points) on 16 vCPUs (AMD EPYC).", "B3LYP single point, 6 runs (6 atoms, 6×6×6 k-mesh, spin-polarised): 86 s to 8.2 min each on 16 vCPUs (AMD EPYC), summing to 25 min.", "B3LYP relaxation, 3 runs (6 atoms, spin-polarised): from 3.9 min (128 k-points, 6 steps) to 11 min (6×6×6 k-mesh, 7 steps) on 16 vCPUs (AMD EPYC), summing to 20 min.", "Together these used 12 vCPU-hours."]}}